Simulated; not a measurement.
{"material": "Sr(111) on NbC(110) (rock salt structure)", "family": "metal films on conducting carbides and nitrides", "design": {"metal": "Sr(111)", "substrate": "NbC(110)"}, "interface": "Sr(111) on NbC(110) (rock salt structure)", "metal_structure": "fcc", "model": "A clean film on a clean face, at 0 K. It is strained to a common cell with at least six of its atoms to a layer, and never to a smaller one or a multiple of that, even where the two lattices match, so it usually meets the face at many different sites. The work of adhesion is the work to part them, or twice the metal's surface energy if that is less. The contact angle follows from it by the Young–Dupré equation.", "method": "r²SCAN+rVV10 with PAW at 450 eV, in the DFT code. The learned potential PET-MAD searched for the face's reconstruction and the film's placing, and DFT relaxed the lowest that it found, with the ceramic's lower half held and the film's outer layers rigid. There is no dipole correction. Each material's crystal and surface energy, and an insulator's band edges, were calculated once beforehand, and aren't among this design's timed runs.", "check_against_measurements": {"summary": "The work of adhesion was compared with published wetting, mostly read at second hand (Samsonov 1980, Xiao 1996, Nicholas 1998, Frage 2002, and others). Nearly all is of liquid drops, whose works were divided by 0.78, the median ratio of the liquids' measured tensions to the calculated surface energies. Only six pairs on these crystals were scored, too few for a verdict. Changes between Ag, Cu, Co and Ni on TiN were 0.89 J/m² off, against 1.68 for predicting none. The one change of substrate was 2.7 J/m² off, against a single doubtful angle for Co on ZrN, so the least change is supported only for a change of metal. On TiN and TiC, Ag, Cu, Co and Sn came out 0.5 to 1.2 J/m² too high. Pairs that reacted in the laboratory or were disputed were left out, though some are allowed here, such as Co on TiC. The angle was not scored, and the height is unchecked. Those six are all on the rock salt structure. Two that were found later, Cu on Mo₂C and Ag on Ti₂SnC, were missed by 0.1 and 0.2 J/m². The second was calculated to wet fully, so its value is just twice silver's surface energy. The other structures are unchecked, as are films of Sb, Bi and compounds.", "properties": {"work of adhesion": {"bar": "missed, with an error in a change of 1.30 J/m² where at most 0.45 was allowed, on 4 independent changes where 8 were needed", "least_change_taken_as_resolved": "1.5 J/m²"}}}, "caution": "Some of these results are doubtful; see the notes after them.", "work_of_adhesion_J_per_m2": 0.86, "work_to_part_J_per_m2": 2.6, "work_to_part_before_sides_relax_J_per_m2": 3.23, "work_to_part_by_PET_MAD_J_per_m2": 2.29, "given_back_as_sides_relax_J_per_m2": {"film": 0.57, "ceramic": 0.06}, "contact_angle_degrees": 0, "metal_surface_energy_J_per_m2": 0.43, "ceramic_surface_energy_mean_of_both_faces_J_per_m2": 3.48, "first_layer_above_highest_ceramic_atom_angstrom": 2.06, "first_layer_to_nearest_ceramic_atom": {"Sr–Nb": {"least_angstrom": 3.46, "mean_angstrom": 3.51, "film_atoms": 6, "film_atoms_near_the_least": 6, "near_means_within_angstrom": 0.35}, "Sr–C": {"least_angstrom": 2.49, "mean_angstrom": 2.54, "film_atoms": 6, "film_atoms_near_the_least": 6, "near_means_within_angstrom": 0.35}}, "in_the_top_angstrom_of_a_cell_of_the_bare_face": "1 C and 1 Nb", "area_angstrom2": 99.1, "film_principal_strains": [0.0434, -0.0061], "angle_as_laid_between_film_shortest_in_plane_bond_and_face_shortest_repeat_degrees": 31.2, "k_mesh": [6, 1, 1], "structure_relaxed_by_PET_MAD": {"cell_angstrom": [[0.0, 4.475, 0.0], [-22.152, 0.0, 0.0], [0.0, 0.0, 31.858]], "elements": ["Nb", "Nb", "Nb", "Nb", "Nb", "Nb", "Nb", "C", "C", "C", "C", "C", "C", "C", "Nb", "Nb", "Nb", "Nb", "Nb", "Nb", "Nb", "C", "C", "C", "C", "C", "C", "C", "Nb", "Nb", "Nb", "Nb", "Nb", "Nb", "Nb", "C", "C", "C", "C", "C", "C", "C", "Nb", "Nb", "Nb", "Nb", "Nb", "Nb", "Nb", "C", "C", "C", "C", "C", "C", "C", "Nb", "Nb", "Nb", "Nb", "Nb", "Nb", "Nb", "C", "C", "C", "C", "C", "C", "C", "Nb", "Nb", "Nb", "Nb", "Nb", "Nb", "Nb", "C", "C", "C", "C", "C", "C", "C", "Sr", "Sr", "Sr", "Sr", "Sr", "Sr", "Sr", "Sr", "Sr", "Sr", "Sr", "Sr", "Sr", "Sr", "Sr", "Sr", "Sr", "Sr", "Sr", "Sr", "Sr", "Sr", "Sr", "Sr"], "positions_angstrom": [[-17.405, 2.238, 5.678], [-14.24, 2.238, 5.678], [-11.076, 2.238, 5.678], [-7.911, 2.238, 5.678], [-4.747, 2.238, 5.678], [-1.582, 2.238, 5.678], [-20.569, 2.238, 5.678], [-17.405, 0.0, 5.5], [-14.24, 0.0, 5.5], [-11.076, 0.0, 5.5], [-7.911, 0.0, 5.5], [-4.747, 0.0, 5.5], [-1.582, 0.0, 5.5], [-20.57, 0.0, 5.5], [-18.987, 0.0, 6.98], [-15.823, 0.0, 6.98], [-12.658, 0.0, 6.98], [-9.494, 0.0, 6.98], [-6.329, 0.0, 6.98], [-3.165, 0.0, 6.98], [-0.0, 0.0, 6.98], [-18.987, 2.238, 7.043], [-15.822, 2.238, 7.043], [-12.658, 2.238, 7.043], [-9.493, 2.238, 7.043], [-6.329, 2.238, 7.043], [-3.164, 2.238, 7.043], [0.0, 2.238, 7.043], [-17.405, 2.238, 8.652], [-14.24, 2.238, 8.652], [-11.076, 2.238, 8.652], [-7.911, 2.238, 8.652], [-4.747, 2.238, 8.652], [-1.582, 2.238, 8.652], [-20.569, 2.238, 8.652], [-17.405, 0.0, 8.652], [-14.24, 0.0, 8.652], [-11.076, 0.0, 8.652], [-7.911, 0.0, 8.652], [-4.747, 0.0, 8.652], [-1.582, 0.0, 8.652], [-20.569, 0.0, 8.652], [-18.987, 0.003, 10.258], [-15.829, 0.003, 10.257], [-12.658, 0.003, 10.253], [-9.486, 0.003, 10.257], [-6.329, 0.003, 10.258], [-3.174, 0.003, 10.202], [0.009, 0.003, 10.203], [-18.99, 2.237, 10.234], [-15.835, 2.237, 10.248], [-12.659, 2.236, 10.246], [-9.483, 2.237, 10.248], [-6.328, 2.237, 10.234], [-3.175, 2.238, 10.197], [0.009, 2.237, 10.197], [-17.432, 2.238, 11.9], [-14.256, 2.238, 11.894], [-11.069, 2.238, 11.894], [-7.892, 2.238, 11.9], [-4.745, 2.238, 11.854], [-1.586, 2.238, 11.813], [-20.578, 2.238, 11.853], [-17.428, -0.001, 11.887], [-14.25, -0.001, 11.883], [-11.066, -0.002, 11.883], [-7.889, -0.001, 11.887], [-4.713, -0.001, 11.86], [-1.584, 0.0, 11.806], [-20.603, -0.001, 11.857], [-19.037, 0.002, 13.272], [-15.852, 0.002, 13.271], [-12.662, 0.002, 13.266], [-9.472, 0.002, 13.272], [-6.286, 0.003, 13.271], [-3.147, 0.002, 13.192], [-0.021, 0.004, 13.19], [-19.076, 2.233, 13.486], [-15.862, 2.235, 13.486], [-12.662, 2.235, 13.478], [-9.461, 2.235, 13.486], [-6.247, 2.234, 13.487], [-3.108, 2.233, 13.356], [-0.059, 2.234, 13.352], [-7.759, 6.722, 15.553], [-26.464, 6.716, 15.554], [-14.275, 6.718, 15.546], [-11.045, 6.714, 15.548], [-21.016, 6.72, 15.553], [-17.564, 6.716, 15.555], [-9.006, 2.271, 19.544], [-27.508, 4.496, 19.246], [-16.267, 2.272, 19.545], [-12.65, 4.497, 19.246], [-23.711, 2.26, 19.311], [-19.933, 4.506, 19.256], [-10.051, 4.506, 22.856], [-6.359, 2.268, 22.856], [-17.435, 4.506, 22.856], [-13.743, 2.268, 22.856], [-24.819, 4.506, 22.856], [-21.127, 2.268, 22.856], [-7.59, 4.506, 26.358], [-26.05, 6.744, 26.358], [-14.974, 4.506, 26.358], [-11.282, 6.744, 26.358], [-22.358, 4.506, 26.358], [-18.666, 6.744, 26.358]]}, "structure_relaxed_by_DFT": {"cell_angstrom": [[0.0, 4.475, 0.0], [-22.152, 0.0, 0.0], [0.0, 0.0, 31.858]], "elements": ["Nb", "Nb", "Nb", "Nb", "Nb", "Nb", "Nb", "C", "C", "C", "C", "C", "C", "C", "Nb", "Nb", "Nb", "Nb", "Nb", "Nb", "Nb", "C", "C", "C", "C", "C", "C", "C", "Nb", "Nb", "Nb", "Nb", "Nb", "Nb", "Nb", "C", "C", "C", "C", "C", "C", "C", "Nb", "Nb", "Nb", "Nb", "Nb", "Nb", "Nb", "C", "C", "C", "C", "C", "C", "C", "Nb", "Nb", "Nb", "Nb", "Nb", "Nb", "Nb", "C", "C", "C", "C", "C", "C", "C", "Nb", "Nb", "Nb", "Nb", "Nb", "Nb", "Nb", "C", "C", "C", "C", "C", "C", "C", "Sr", "Sr", "Sr", "Sr", "Sr", "Sr", "Sr", "Sr", "Sr", "Sr", "Sr", "Sr", "Sr", "Sr", "Sr", "Sr", "Sr", "Sr", "Sr", "Sr", "Sr", "Sr", "Sr", "Sr"], "positions_angstrom": [[-17.405, 2.238, 5.678], [-14.24, 2.238, 5.678], [-11.076, 2.238, 5.678], [-7.911, 2.238, 5.678], [-4.747, 2.238, 5.678], [-1.582, 2.238, 5.678], [-20.569, 2.238, 5.678], [-17.405, 0.0, 5.5], [-14.24, 0.0, 5.5], [-11.076, 0.0, 5.5], [-7.911, 0.0, 5.5], [-4.747, 0.0, 5.5], [-1.582, 0.0, 5.5], [-20.57, 0.0, 5.5], [-18.987, 0.0, 6.98], [-15.823, 0.0, 6.98], [-12.658, 0.0, 6.98], [-9.494, 0.0, 6.98], [-6.329, 0.0, 6.98], [-3.165, 0.0, 6.98], [-0.0, 0.0, 6.98], [-18.987, 2.238, 7.043], [-15.822, 2.238, 7.043], [-12.658, 2.238, 7.043], [-9.493, 2.238, 7.043], [-6.329, 2.238, 7.043], [-3.164, 2.238, 7.043], [0.0, 2.238, 7.043], [-17.405, 2.238, 8.652], [-14.24, 2.238, 8.652], [-11.076, 2.238, 8.652], [-7.911, 2.238, 8.652], [-4.747, 2.238, 8.652], [-1.582, 2.238, 8.652], [-20.569, 2.238, 8.652], [-17.405, 0.0, 8.652], [-14.24, 0.0, 8.652], [-11.076, 0.0, 8.652], [-7.911, 0.0, 8.652], [-4.747, 0.0, 8.652], [-1.582, 0.0, 8.652], [-20.569, 0.0, 8.652], [-18.985, -0.007, 10.264], [-15.828, -0.007, 10.27], [-12.658, -0.007, 10.269], [-9.487, -0.007, 10.27], [-6.331, -0.006, 10.264], [-3.17, -0.007, 10.225], [0.006, -0.006, 10.225], [-18.989, 2.231, 10.229], [-15.833, 2.232, 10.243], [-12.658, 2.232, 10.243], [-9.484, 2.231, 10.243], [-6.328, 2.232, 10.229], [-3.171, 2.231, 10.197], [0.005, 2.232, 10.197], [-17.431, 2.235, 11.886], [-14.253, 2.235, 11.888], [-11.065, 2.235, 11.888], [-7.887, 2.235, 11.886], [-4.735, 2.235, 11.848], [-1.583, 2.235, 11.811], [-20.582, 2.235, 11.848], [-17.427, -0.003, 11.859], [-14.25, -0.003, 11.859], [-11.066, -0.003, 11.859], [-7.889, -0.003, 11.859], [-4.731, -0.003, 11.823], [-1.583, -0.003, 11.779], [-20.586, -0.003, 11.823], [-19.044, -0.003, 13.254], [-15.854, -0.003, 13.253], [-12.658, -0.002, 13.248], [-9.462, -0.003, 13.254], [-6.273, -0.003, 13.254], [-3.134, -0.002, 13.179], [-0.031, -0.002, 13.178], [-19.07, 2.235, 13.485], [-15.86, 2.235, 13.491], [-12.658, 2.235, 13.481], [-9.457, 2.235, 13.492], [-6.248, 2.235, 13.485], [-3.118, 2.235, 13.354], [-0.047, 2.235, 13.353], [-7.732, 6.707, 15.546], [-26.39, 6.713, 15.573], [-14.278, 6.713, 15.545], [-11.038, 6.713, 15.544], [-21.08, 6.713, 15.574], [-17.584, 6.708, 15.545], [-9.029, 2.27, 19.407], [-27.536, 4.496, 19.161], [-16.264, 2.271, 19.404], [-12.653, 4.498, 19.096], [-23.721, 2.266, 19.15], [-19.93, 4.495, 19.166], [-10.047, 4.504, 22.717], [-6.355, 2.266, 22.717], [-17.43, 4.504, 22.717], [-13.738, 2.266, 22.717], [-24.814, 4.504, 22.717], [-21.122, 2.266, 22.717], [-7.585, 4.504, 26.219], [-26.045, 6.742, 26.219], [-14.969, 4.504, 26.219], [-11.277, 6.742, 26.219], [-22.353, 4.504, 26.219], [-18.661, 6.742, 26.219]]}, "work_of_adhesion_is_capped": "The calculated work to part is larger than the metal's own work of cohesion, so the work of adhesion is the latter. The work to part is the interface's, and a margin of under about 0.1 J/m² doesn't settle which would break first.", "notes_on_the_results": {"warnings": ["The first layer's atoms have moved sideways against one another by 1.3 Å in rms, so that layer has turned or rearranged under the rest of the film, and the results are for that structure. In PET-MAD this placing takes 2.29 J/m² to part, against a median of 2.29 for all 16."]}, "run_times": ["search of a film's placings with PET-MAD (108 atoms): 98 s on 16 vCPUs (AMD EPYC).", "r²SCAN+rVV10 relaxation of a slab, 6 runs (24 to 108 atoms): 33 to 392 s each on 16 vCPUs (AMD EPYC, Intel Xeon)."]}